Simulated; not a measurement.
{"step": "Al(CH3CH(CH2)CH3)3Cl* → Al(CH3CH(CH2)CH3)3* + Cl*", "abbreviations": {"CH3CH(CH2)CH3": "isobutyl, C4H9"}, "face": "Ni₂Al₃(10-11)", "about": "Part of a network of reactions for the thermal atomic layer deposition of Ni2Al3 on itself. The slab was cut from the crystal at rev-vdW-DF2's lattice (a = 4.023, c = 4.895 Å), and is 8.5 Å thick, with its lowest 56% of atoms held and Al outermost. In rev-vdW-DF2 it had the lowest surface energy of 27 endings of 9 low-index faces that aren't polar, each in its smallest cell, at chemical potentials midway between those of the film's equilibria with its two neighbouring solids. In rev-vdW-DF2's tests of this slab with Cl, CO and an adatom, a finer k-mesh than the energies' moved an energy of adsorption by up to 0.01 eV (0.9%), a wider cell (where the site was the same) by 0.01 eV (0.9%), and more held layers by 0.04 eV (2.9%), where the percentages are of those energies' mean size.", "method": "Plane-wave PAW DFT in our DFT code. rev-vdW-DF2 made the structures and vibrations, from starts that learned potentials proposed, and r²SCAN+rVV10, optB88-vdW and RPBE are single points on those structures. optB88-vdW is close kin to rev-vdW-DF2, so their agreement shows little, and RPBE has no dispersion, so it binds large fragments too weakly. A star marks what is adsorbed. Each fragment is alone in its cell on a clean face, where a film that grows is crowded and rough. Energies are electronic, with no zero-point energy unless they say so. The slab is Al96Ni48, with its lowest 80 atoms held, in a cell of 1.93 nm² by 30 Å, with a dipole correction. Its k-mesh is 2×2 shifted for structures and 3×3 for energies, which are extrapolated from a Gaussian smearing of 0.2 eV. Each energy had a search for lower electronic states. rev-vdW-DF2's also tested for a magnet, and the other methods have spin only where it found one. Wavenumbers are with the slab held still, so by the reduced mass the stretch of a bond to one of its atoms is too low, by up to about half where that atom is much the lighter. Reactants and products are each at their lowest found, and apart, from runs that aren't among those timed here. For a metal complex that any cycle doses, a whole silane, H2, O2, O3 and N2O, that is only among the forms in which it lands from the gas. Atoms count as bonded within 1.22 times the sum of their covalent radii plus 0.1 Å, and hollows of different stacking aren't told apart.", "search": "The learned potential PET-MAD began 18 scans and 40 guesses with the bonds half made, and refined the lowest, which it also tried at 24 other places. Another learned potential climbed from 32 copies of the lowest tops. DFT tried 4 of the lowest paths, and a lower one may exist. Moves between sites and conformers are taken to be faster than the step. One calculator jumped between all these structures, which is the likely cause of any warning on its trajectory's energy.", "known_errors": ["Against 15 barriers of small molecules on Ru, Rh, Ir and NiAl, derived from measurements (three are those of functionals that match molecular beams, one of them RPBE), the mean absolute error was 0.41 eV (46% of the mean size) in rev-vdW-DF2, 0.50 (55%) in r²SCAN+rVV10, 0.35 (39%) in optB88-vdW and 0.16 (18%) in RPBE. On average rev-vdW-DF2 put the 7 from the gas 0.56 eV (77%) too low, the 5 splittings on the surface 0.29 eV (31%) too low and the 3 recombinations 0.28 eV (22%) too high. In rev-vdW-DF2, 29 differences between them of over 0.2 eV (0.87 on average) were 58% off, and 86% had the right sign. So rev-vdW-DF2 missed our pass mark (0.2 eV and 25%, with differences under 50% off and 85% right in sign). RPBE met it. Trends between faces are barely tested. No measured case had a halogen, a precursor or a large ligand, or was on Mo or a silicide.", "In all 26 whole reactions that were checked against tabulated enthalpies (of metal halides, carbonyls and RuO₄), all four methods put the way from the gaseous precursor to the film too far uphill, by a mean 1.6 to 1.9 eV a molecule (47% to 57% of the mean size). Their spread doesn't show this error, and how it's shared among the steps is unknown.", "A random 162 steps were searched again on PET-MAD alone, about three times as hard and from another seed. In rev-vdW-DF2 its top was over 0.1 eV lower (about 14% of a typical barrier) in 24, and that much higher in 11. Only 10 of the lower ones were converged saddles that lead to the products, and those were at most 0.5 eV lower.", "As a test of the program alone, VASP made r²SCAN+rVV10 single points on the same structures for 1099 steps of smaller fragments without spin. Its barriers differed from our DFT code's by a mean 0.004 eV (0.6% of their mean size), and by at most 0.03."], "outcome": "In DFT a rough band between a minimum of the reactants and one of the products showed no saddle above both, so the top is the highest minimum on it.", "top_above_the_reactants_eV": {"rev-vdW-DF2": 0.4, "r²SCAN+rVV10": 0.5, "optB88-vdW": 0.42, "RPBE": 0.16, "range": "0.34 eV, 92% of their mean size (0.10 eV without RPBE)"}, "reaction_energy_eV": {"rev-vdW-DF2": -0.19, "r²SCAN+rVV10": -0.23, "optB88-vdW": -0.1, "RPBE": 0.07, "range": "0.30 eV, 203% of their mean size (0.13 eV without RPBE)", "signs": "differ, but only by RPBE's"}, "rates": {"about": "By transition-state theory, at kT/h over the highest in free energy of the top and the two sides, with no tunnelling, diffusion or count of equivalent paths. Where two fragments meet, a constant is per site, and is to be multiplied by both coverages. The adsorbate's atoms vibrate harmonically on a rigid slab, with imaginary modes and those under 50 cm⁻¹ raised to that, which understates the entropy of what is loosely bound.", "°C": [200, 300, 400], "forward": {"rev-vdW-DF2_zero_point_change_to_the_top_eV": -0.01, "rev-vdW-DF2_prefactor_over_the_top_at_300_°C_per_s": "1.8e+14", "log10_rate_constant_per_s": {"rev-vdW-DF2": [10.0, 10.8, 11.4], "r²SCAN+rVV10": [8.9, 9.9, 10.7], "optB88-vdW": [9.8, 10.7, 11.3], "RPBE": [12.6, 12.8, 12.9], "range": [3.7, 2.9, 2.2], "range_without_RPBE": [1.1, 0.9, 0.7]}}, "backward": {"rev-vdW-DF2_zero_point_change_to_the_top_eV": 0.01, "rev-vdW-DF2_prefactor_over_the_top_at_300_°C_per_s": "1.3e+14", "log10_rate_constant_per_s": {"rev-vdW-DF2": [7.6, 8.8, 9.7], "r²SCAN+rVV10": [6.2, 7.7, 8.7], "optB88-vdW": [8.4, 9.5, 10.3], "RPBE": [13.0, 13.1, 13.1], "range": [6.8, 5.4, 4.4], "range_without_RPBE": [2.2, 1.8, 1.6]}}}, "in_rev-vdW-DF2": {"apart": {"Al(CH3CH(CH2)CH3)3Cl*": "Cl to 1 Al", "Al(CH3CH(CH2)CH3)3*": "Al to 3 Al; C to 1 Al", "Cl*": "Cl to 2 Al"}, "along_the_path": {"before": {"eV_against_the_top_on_the_structures_mesh": -0.4, "parting_Al1–Cl41_Å": 2.5, "bonded": "Cl to 1 Al"}, "top": {"eV_against_the_top_on_the_structures_mesh": 0.0, "parting_Al1–Cl41_Å": 4.51, "bonded": "Cl to 2 Al"}, "after": {"eV_against_the_top_on_the_structures_mesh": 0.0, "parting_Al1–Cl41_Å": 4.51, "bonded": "Cl to 2 Al"}}, "at_the_top": {"bonds_to_the_slab_Å": {"Cl41–Al(s)": [2.42, 2.47]}, "own_bonds_Å": {"Al1–C2": 1.98, "C2–C5": 1.53, "C5–C7": 1.53, "C5–C11": 1.53, "Al1–C15": 2.01, "C15–C18": 1.53, "C18–C20": 1.53, "C18–C24": 1.53, "Al1–C28": 1.98, "C28–C31": 1.54, "C31–C33": 1.53, "C31–C37": 1.53}, "bader_charge_e": -1.04, "bader_charges_e": {"Al1": 2.21, "C2": -0.69, "C5": 0.08, "C7": 0.01, "C11": 0.02, "C15": -0.69, "C18": 0.08, "C20": 0.02, "C24": 0.02, "C28": -0.7, "C31": 0.09, "C33": 0.02, "C37": 0.02, "Cl41": -0.88}, "work_function_eV": {"clean": 3.88, "with_it": 3.69}, "largest_move_of_a_slab_atom_Å": 0.31, "wavenumbers_cm-1": "23 27 31 36 44 50 53 54 62 72 73 83 94 98 99 109 127 175 182 212 216 234 238 243 254 267 272 311 337 352 363 367 377 400 454 503 524 555 577 649 655 704 789 792 802 890 893 899 930 941 942 945 950 952 955 989 995 1005 1014 1054 1129 1145 1156 1162 1165 1170 1173 1186 1189 1268 1288 1288 1294 1299 1323 1338 1348 1349 1359 1363 1364 1378 1382 1384 1423 1427 1431 1435 1436 1442 1444 1445 1447 1452 1452 1457 2639 2774 2794 2856 2859 2872 2888 2899 2912 2915 2917 2918 2924 2927 2932 2961 2972 2975 2979 2985 2986 2989 2992 2995 2998 3001 3006", "structure_Å": "Al1 0.00 0.00 4.17; C2 1.44 -1.35 4.02; H3 1.54 -1.87 4.99; H4 1.06 -2.14 3.33; C5 2.84 -0.90 3.55; H6 2.73 -0.46 2.54; C7 3.80 -2.08 3.44; H8 3.40 -2.85 2.76; H9 4.79 -1.77 3.06; H10 3.95 -2.56 4.42; C11 3.41 0.18 4.46; H12 2.76 1.07 4.50; H13 4.40 0.52 4.12; H14 3.53 -0.20 5.49; C15 0.02 1.51 2.85; H16 1.00 1.40 2.33; H17 -0.78 1.17 2.15; C18 -0.22 2.98 3.22; H19 -0.18 3.58 2.27; C20 -1.60 3.22 3.82; H21 -1.79 4.30 3.95; H22 -1.70 2.74 4.80; H23 -2.40 2.83 3.16; C24 0.90 3.53 4.11; H25 0.76 4.60 4.31; H26 1.89 3.39 3.64; H27 0.91 3.00 5.08; C28 -1.56 -0.15 5.38; H29 -2.44 -0.12 4.70; H30 -1.62 0.79 5.95; C31 -1.68 -1.35 6.34; H32 -2.65 -1.27 6.86; C33 -1.68 -2.69 5.59; H34 -0.71 -2.85 5.07; H35 -1.83 -3.53 6.28; H36 -2.47 -2.72 4.83; C37 -0.59 -1.31 7.41; H38 -0.62 -0.37 7.98; H39 0.42 -1.40 6.96; H40 -0.70 -2.14 8.12; Cl41 -3.49 -1.99 2.12; Al(s) -2.12 -1.83 0.14; Al(s) -4.93 -2.27 0.13"}}, "notes": ["Whatever has over nine atoms other than H is in a wider cell than the rest. Each energy is taken against its own cell's clean slab."], "run_times": ["a search for a fragment's poses with the learned potential PET-MAD (185 atoms): 1,570 s on 16 vCPUs (AMD EPYC).", "a search for a step's saddles with the learned potential PET-MAD (185 atoms): 3,468 s on 16 vCPUs (Intel Xeon).", "rev-vdW-DF2 search for a saddle and its ends in our DFT code, with the learned potential PET-MAD choosing the steps (185 atoms): 5,185 s on 16 vCPUs (AMD EPYC).", "rev-vdW-DF2 relaxation of a slab in our DFT code (144 atoms): 128 s on 16 vCPUs (Intel Xeon).", "a run of our DFT code that needed more memory, 2 runs (144 to 185 atoms): 423 to 572 s each on 16 vCPUs (Intel Xeon).", "rev-vdW-DF2 single point on a slab in our DFT code, with a search for lower electronic states, 2 runs (144 to 185 atoms): 515 to 1,138 s each on 32 vCPUs (AMD EPYC, Intel Xeon).", "r²SCAN+rVV10 single point on a slab in our DFT code, with a search for lower electronic states, 2 runs (144 to 185 atoms): 364 to 748 s each on 16 vCPUs (Intel Xeon).", "optB88-vdW single point on a slab in our DFT code, with a search for lower electronic states, 2 runs (144 to 185 atoms): 230 to 301 s each on 16 vCPUs (Intel Xeon).", "RPBE single point on a slab in our DFT code, with a search for lower electronic states, 2 runs (144 to 185 atoms): 268 to 336 s each on 16 vCPUs (Intel Xeon).", "rev-vdW-DF2 single point on a slab in our DFT code, with a search for lower electronic states (144 atoms): 91 s on 16 vCPUs (Intel Xeon).", "searches for saddles and their ends with a learned potential, and not DFT (185 atoms): 15 s on one shared H100.", "rev-vdW-DF2 force constants of an adsorbate by finite differences in our DFT code, 7 runs (185 atoms): 1,245 to 3,356 s each on 16 vCPUs (AMD EPYC, Intel Xeon)."]}